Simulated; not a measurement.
{"formula": "CuScTe2", "space_group": "C2/m", "property": "lattice thermal conductivity", "of": {"temperature_K": 300}, "method": {"name": "the phonons' Boltzmann equation with three-phonon, four-phonon and isotope scattering, and wave-like tunnelling between branches, on forces from r²SCAN+rVV10", "program": "The DFT code, phono3py 4.13 and FourPhonon 1.3, with our own scripts for the force constants", "known_error": "In our test of r²SCAN near 300 K on 44 crystals that are bonded in three dimensions, it lay typically 13% above single crystals' measured values and 50% above polycrystals', and one in ten was off by a factor of 2."}, "notes": ["The crystal is taken as perfectly ordered, and any mixing of its elements on one kind of site, as in a solid solution, would usually lower the conductivity, and greatly if their masses differ widely.", "The conductivity is a mean over directions, for the perfect lattice as it is at 0 K, whether or not that survives to this temperature.", "The force constants were fitted to the forces in 178 randomly displaced supercells, without the long-range forces of Born charges, for which the crystal's gap in r²SCAN+rVV10 is too narrow.", "The strongest bonds set the cubic forces' share, which says little of a loosely held atom.", "The carriers' medians are weighted by the heat that each mode carries, and that of the free path needn't be the product of the other two. These medians follow whichever modes still carry the heat, so more scattering can raise them.", "Branches are counted from the lowest at each wavevector.", "The phonons' mesh has 1,350 wavevectors, and a listed mode's share of the heat is that of all its equivalent wavevectors together. The modes nearest Γ also stand for the longer waves that the mesh misses, so their shares, and those of the lowest frequencies, depend on the mesh. The four-phonon rates are sampled at random, so the lifetime and share of a mode that is scattered mostly that way can be far off.", "Tunnelling between branches is in the conductivity, and is left out of the shares of the heat and of the medians.", "An element's sites are numbered in the order in which the structure lists them.", "Wavevectors q are in the reciprocal axes of the conventional cell.", "The values leave out spin–orbit coupling.", "The remaining notes are on the crystal's structure and ground state.", "The ground state's two gaps alone don't show whether spin–orbit coupling has inverted the bands.", "r²SCAN+rVV10 puts Cu's and Ag's filled d levels too high, so such a compound's gap is typically 0.6 to 1.1 eV too narrow, and can close.", "With spin–orbit coupling a gap in r²SCAN+rVV10 is usually too narrow, unless the bands are inverted, so it needn't be nearer the real one than the gap without."], "caution": "The crystal's structure or ground state is in some doubt; see the notes after the results.", "structure": {"cell": {"a": 15.099, "b": 4.141, "c": 7.174, "beta": 116.93}, "sites": [["Cu", "4i", 0.0642, 0, 0.4122], ["Sc", "4i", 0.2606, 0, 0.2764], ["Te", "4i", 0.1276, 0, 0.8107], ["Te", "4i", 0.3795, 0, 0.7236]], "relaxed_in": "r²SCAN+rVV10", "starting_structure": "a calculated one, made by putting other elements into a structure from the Materials Project or the Crystallography Open Database and relaxing it with the learned potential PET-OMat"}, "values": {"conductivity_W_per_m_K": 2.3, "conductivity_by_axis_W_per_m_K": {"a": 2.1, "b": 3.0, "c": 2.1}, "principal_conductivities_W_per_m_K": [1.5, 2.3, 3.0], "isotopically_pure_conductivity_W_per_m_K": 2.3, "conductivity_in_100_nm_grains_W_per_m_K": 1.6, "conductivity_by_axis_within_one_100_nm_grain_W_per_m_K": {"a": 1.4, "b": 2.1, "c": 1.4}, "frequency_below_which_heat_is_carried_in_100_nm_grains_cm-1": {"50%": 45, "90%": 185}, "percent_of_heat_by_the_lowest_three_branches_in_100_nm_grains": 70, "lattice_thermal_diffusivity_mm2_per_s": 1.4, "isochoric_heat_capacity_MJ_per_m3_K": 1.6, "heat_carriers": {"median_free_path_nm": 34, "median_speed_km_per_s": 1.9, "median_lifetime_ps": 15, "percent_of_heat_capacity_that_carries_half_the_heat": 0.87}, "frequency_below_which_heat_is_carried_cm-1": {"50%": 37, "90%": 105}, "percent_of_heat_by_frequency_cm-1": {"0 to 20": 21, "20 to 40": 34, "40 to 60": 24, "60 to 80": 8, "80 to 100": 3, "100 to 120": 1, "120 to 140": 1, "140 to 160": 1, "160 to 180": 1, "180 to 200": 3, "over 200": 4}, "percent_of_heat_by_branch": {"1": 29, "2": 26, "3": 24, "4": 3, "5": 2, "6": 1, "7 to 24": 14}, "modes_that_carry_the_most_heat": [{"branch": 1, "at": "q = (0, 1/15, 0)", "equivalent_wavevectors": 2, "frequency_cm-1": 10, "speed_km_per_s": 1.9, "lifetime_ps": 340, "percent_of_heat": 3.4}, {"branch": 3, "at": "q = (1/5, 0, 0)", "equivalent_wavevectors": 2, "frequency_cm-1": 19, "speed_km_per_s": 3.8, "lifetime_ps": 73, "percent_of_heat": 2.5}, {"branch": 1, "at": "q = (0, 0, 1/9)", "equivalent_wavevectors": 2, "frequency_cm-1": 12, "speed_km_per_s": 2.0, "lifetime_ps": 220, "percent_of_heat": 2.4}, {"branch": 2, "at": "q = (1/5, 0, 0)", "equivalent_wavevectors": 2, "frequency_cm-1": 10, "speed_km_per_s": 2.2, "lifetime_ps": 200, "percent_of_heat": 2.2}, {"branch": 3, "at": "q = (1/5, 1/15, 0)", "equivalent_wavevectors": 4, "frequency_cm-1": 28, "speed_km_per_s": 3.7, "lifetime_ps": 33, "percent_of_heat": 2.1}, {"branch": 3, "at": "q = (0, 1/15, 1/9)", "equivalent_wavevectors": 4, "frequency_cm-1": 29, "speed_km_per_s": 3.5, "lifetime_ps": 32, "percent_of_heat": 1.8}, {"branch": 3, "at": "q = (1/5, 0, −1/9)", "equivalent_wavevectors": 2, "frequency_cm-1": 20, "speed_km_per_s": 3.5, "lifetime_ps": 53, "percent_of_heat": 1.8}, {"branch": 1, "at": "q = (1/5, 1/15, −1/9)", "equivalent_wavevectors": 4, "frequency_cm-1": 15, "speed_km_per_s": 1.8, "lifetime_ps": 120, "percent_of_heat": 1.7}], "heat_capacity_weighted_anharmonic_linewidth_percent_of_frequency": 2.8, "cubic_forces_at_classical_thermal_displacements_percent_of_harmonic": 23, "four_phonon_percent_of_heat_carrying_phonons_scattering": 20, "tunnelling_percent_of_conductivity": 6}, "ground_state": {"method": "r²SCAN+rVV10", "program": "dft", "energy_above_hull_meV_per_atom": 14, "magnetic_order": "none"}, "notes_on_the_results": {"notes": ["The direction of the lowest principal value lies 30° from the normal to a and b.", "The conductivity would be 27% higher without four-phonon scattering, and 1% lower in the relaxation-time approximation.", "Our own correction for the longest sound waves, which phono3py's mesh samples poorly, gives 11% of the conductivity.", "The grains' walls are taken to scatter every phonon. The conductivity in grains includes 0.14 W/(m K) of tunnelling, which was calculated again with the walls' scattering added to the modes' widths. The values by axis within one grain include tunnelling.", "Tunnelling isn't calculated again for the mean values without four-phonon scattering and with one isotope of each element, but is held at 0.14 W/(m K).", "By the fitted force constants, the lowest optical mode at Γ is 52 cm⁻¹, moving the atoms mostly along b, with 67% of its kinetic energy on Te (39% on Te1 and 28% on Te2) and 25% on Cu; and the lowest mode of the waves that double the cell, at the zone-boundary point q = (1, 0, 0), is 33 cm⁻¹, moving the atoms mostly along c, with 69% of its kinetic energy on Te (37% on Te2 and 32% on Te1), 15% on Cu and 15% on Sc. Under 40 cm⁻¹ the fit can be off by tens of cm⁻¹, and can hide a weak instability. A mode can be low because its atoms are heavy, so these shares needn't show which atom is held most loosely.", "A separate calculation of its harmonic spectrum, by frozen waves, found no imaginary mode at its own wavevectors.", "The remaining notes are on the crystal's structure and ground state.", "Another structure of this formula, one built by analogy with a form of AgScS₂, in space group R3m, lies 6 meV per atom below the crystal."]}, "run_times": {"this_property": ["Drawing of randomly displaced supercells: 1 s on 4 vCPUs (AMD EPYC).", "r²SCAN+rVV10 single point, 182 runs: from 11 s (32 atoms, 18 k-points) to 2.1 min (40 atoms, 24 k-points) on 16 vCPUs, summing to 99 min.", "phono3py and FourPhonon, phonon Boltzmann transport with three-phonon scattering and randomly sampled four-phonon processes, after a fit of force constants to given forces (8 atoms, 1,350 three-phonon q-points): 7.0 min on 16 vCPUs (Intel Xeon).", "Together these used 28 vCPU-hours."]}}